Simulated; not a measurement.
{"formula": "Ag4Sb", "space_group": "I4/m", "property": "Bader charges", "method": {"name": "r²SCAN, with Bader's analysis of the density", "program": "our DFT code", "known_error": "In our tests on over 100 crystals, our DFT code's and VASP's mean charges of an element differed by 0.01 e in the median, and by about 0.3 e at most, in perchlorates, where our DFT code's match a calculation with all the electrons."}, "notes": ["A Bader charge is not an oxidation state: in a salt it's usually smaller, and in an alloy it also counts how the atoms share the space.", "Our own script averages the atoms' charges, and gives any maximum of the density on a bond between two like atoms of a non-metal or metalloid to those atoms.", "Electrons between the atoms, as in an electride, count as an atom's unless the density has a maximum there.", "The values leave out spin–orbit coupling."], "structure": {"cell": {"a": 6.682, "c": 4.254}, "sites": [["Ag", "8h", 0.1926, 0.3997, 0], ["Sb", "2a", 0, 0, 0]], "relaxed_in": "r²SCAN", "starting_structure": "a calculated one from the Alexandria database"}, "values": {"mean_charges_e": {"Ag": 0.0, "Sb": -0.01}, "mean_basin_volumes_Å3": {"Ag": 18.0, "Sb": 23.0}}, "ground_state": {"method": "r²SCAN", "program": "our DFT code", "energy_above_hull_meV_per_atom": 54, "magnetic_order": "none"}, "run_times": {"this_property": ["Our DFT code, r²SCAN single point with Bader charges (5 atoms, 1,215 k-points): 19 s on 4 vCPUs (AMD EPYC)."]}}